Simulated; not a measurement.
{"material": "amorphous SiO₂/largely crystalline HfO₂ with an oxide layer of 75% Sr and 25% Tc", "family": "dipole layers between amorphous silica and largely crystalline hafnia", "design": {"dopant": "Tc", "codopant": "Sr", "share": 75}, "added_cations_1e14_per_cm2": {"Sr": 5.44, "Tc": 1.81}, "method": "Learned potentials made this structure. NEP89 quenched the two films, and PET-MAD relaxed them, and then, with every mass set to 25 u, melted the middle of the stack at 5000 K, held it at 3200 K for 4.5 ps, cooled it to 1400 K in 9 ps and then to 100 K, and relaxed it. r²SCAN at 500 eV (PAW, Γ point, dipole correction) then relaxed it for up to 12 steps, towards 0.12 eV/Å. Atoms tagged 0 stayed where the potentials put them, and those tagged 2 moved as one body. The undoped stacks' and crystalline oxides' values were calculated beforehand in the DFT code, with the same PAW files. A threshold shift is the vacuum step of a blank, which is the same stack with a layer of HfO₂, less this stack's. In trials with Tc alone, no chain of bonds joined the silica to the hafnia in 8 of 11 cells. The shift of such a cell is that of two separate faces with the oxide between them, and not of a bonded gate stack.", "check_against_measurements": "This method missed its check: for six elements, differences between mean shifts were 0.32 V off, where 0.25 was allowed and predicting no change gives 0.44. That supports a large change's direction, and not its size. The other quantities are unchecked. Measured with Sr alone, in other stacks: the most negative of five caps of unknown dose (Kirsch et al., Applied Physics Letters, 2008), whose shifts were 0.25 to 0.6 V in size (Sivasubramani et al., VLSI Symposium 2007). No measured shift was compared for Tc.", "limits": "There is no silicon channel, gate metal or fixed charge, and the layer was put at the interface by hand. The potentials have no explicit long-range electrostatics. PET-MAD's energies favour large dipoles more than r²SCAN's do, so it probably exaggerates differences between layers. The slab's free faces can set its gap. The melt's height is fixed by an assumed volume for each oxide, which the added thickness mostly repeats.", "note": "This is one small glass. Its step scatters from glass to glass by 0.6 to 1.2 V, depending on the layer, so only the mean of many is a prediction. A state's shares are as the DFT code divides it among the atoms, and another division would give other shares.", "zero_of_the_shifts": "The blank only adds HfO₂ to HfO₂, which should shift nothing, yet its vacuum step lies 0.26 ± 0.05 V from that of the stack with no layer, for an unknown cause. So the zero of these shifts is unsure by about that much, and those from the blank were mostly more negative than the measured ones.", "threshold_shift_of_all_cells_V": {"mean": -0.883, "standard_error": 0.09, "cells": 110, "mean_from_the_stack_with_no_layer": -0.602}, "left_out_of_the_mean_because": "the gap was under 0.2 eV", "r2SCAN": {"vacuum_step_hafnia_less_silica_eV": -1.377, "slab_gap_eV": 0.093, "highest_filled_state_shares": {"O": 0.94, "Si": 0.05, "Hf": 0.0, "Sr": 0.01, "Tc": 0.0}, "lowest_empty_state_shares": {"O": 0.46, "Si": 0.01, "Hf": 0.02, "Sr": 0.0, "Tc": 0.51}, "threshold_shift_V": -0.241, "largest_force_left_eV_per_angstrom": 0.072, "dopants": {"Sr": {"effective_coordination_number": 5.2, "oxygen_bond_angstrom": 2.51, "share_of_its_oxygens_on_Si": 0.59, "share_of_its_oxygens_on_Hf": 0.37}, "Tc": {"effective_coordination_number": 4.12, "oxygen_bond_angstrom": 1.738, "share_of_its_oxygens_on_Si": 0.11, "share_of_its_oxygens_on_Hf": 0.33}}, "Si_O_Si_bridges": 42, "oxygens_on_one_Si": 12, "O_O_bonds": 0}, "structure_from_the_learned_potentials": {"cell_angstrom": [10.5, 10.5, 30.0], "elements": "O O O O O O Si Si O Si Si O Si Si O O O Si O O O O O Si O Si O O O O O O Si O O Si Si Si O Si O O O O Si O O O Si O O Si Si Si O Si O O O Si O Si O O O Si O O O Si O O O Hf O Hf O O Hf O O O O O Hf Hf O O O O O O Hf O Hf O O O O Hf O O O O O O Hf Hf Hf Hf O O Hf O O O Hf Hf O O O Hf O O O Hf Hf Hf O Hf O O O Hf Hf O O Hf O O O O O Hf Sr O O O O O Tc O O O O O Sr Sr Tc O O Sr O Sr Sr", "tags": "010010110101110000001111100001100101110110010101000011100010001111111111211221122212122212112112111122211112121122222122212122222121121112112111111111111111111111111", "positions_angstrom": [[6.141, 8.973, 7.395], [4.316, 3.638, 14.63], [9.391, 1.949, 9.155], [10.166, 5.298, 6.349], [1.589, 0.058, 11.02], [6.963, 2.756, 8.508], [8.341, 3.227, 9.316], [0.466, 2.9, 13.576], [1.742, 6.793, 5.577], [4.651, 8.72, 10.492], [8.683, 5.002, 6.955], [7.916, 8.07, 11.867], [1.086, 1.467, 16.146], [6.084, 9.389, 14.47], [5.403, 3.307, 6.55], [3.148, 7.397, 7.754], [1.824, 9.548, 8.078], [3.17, 6.574, 6.349], [3.683, 3.306, 8.528], [4.172, 9.455, 9.145], [5.988, 9.511, 10.934], [9.681, 3.773, 13.129], [9.601, 6.36, 10.709], [3.42, 3.64, 10.15], [4.73, 7.115, 10.349], [0.199, 6.823, 6.1], [8.494, 9.266, 6.671], [4.538, 7.1, 5.621], [6.724, 8.22, 5.1], [2.201, 4.562, 10.463], [1.65, 3.94, 14.059], [7.877, 6.436, 6.734], [0.592, 8.653, 8.665], [4.826, 4.419, 10.746], [10.077, 9.801, 9.149], [9.016, 0.4, 9.64], [1.821, 8.974, 11.335], [7.384, 9.575, 11.77], [7.638, 0.006, 8.91], [8.181, 6.564, 11.291], [6.922, 10.142, 13.235], [3.407, 5.007, 6.601], [8.854, 4.558, 8.529], [2.47, 2.388, 16.076], [5.357, 8.448, 6.038], [7.023, 3.349, 13.395], [4.016, 9.436, 6.38], [3.469, 8.908, 11.575], [8.147, 7.855, 5.889], [7.968, 3.675, 6.27], [6.979, 1.038, 6.562], [7.304, 10.127, 7.383], [2.243, 1.301, 11.853], [5.472, 5.726, 9.986], [8.508, 0.126, 11.191], [4.506, 4.257, 7.517], [0.11, 7.644, 7.502], [5.345, 5.358, 8.43], [7.907, 5.59, 12.621], [3.329, 9.028, 7.829], [9.567, 7.525, 5.121], [6.842, 2.643, 6.898], [8.148, 3.472, 10.916], [0.21, 1.896, 14.831], [1.294, 8.315, 12.678], [8.168, 3.953, 12.495], [3.358, 2.196, 10.996], [5.145, 0.049, 15.089], [7.007, 6.058, 10.284], [2.837, 3.773, 15.205], [1.273, 8.068, 10.06], [0.933, 2.205, 12.211], [10.352, 3.592, 24.898], [1.102, 8.822, 17.439], [8.387, 0.796, 16.497], [10.35, 10.282, 23.373], [5.101, 9.164, 23.085], [0.04, 6.81, 17.347], [4.981, 6.647, 20.825], [5.1, 6.442, 22.886], [5.101, 3.912, 23.076], [6.849, 3.593, 24.895], [1.994, 10.401, 18.675], [8.6, 9.167, 23.08], [5.335, 1.084, 20.636], [6.85, 5.031, 23.366], [10.353, 6.398, 24.838], [10.348, 1.149, 24.85], [6.682, 5.264, 21.281], [1.6, 9.162, 23.081], [9.984, 10.356, 21.095], [2.173, 5.488, 18.984], [1.6, 7.69, 24.47], [6.733, 2.565, 21.149], [3.421, 6.278, 17.577], [8.602, 3.917, 23.084], [7.781, 5.709, 18.716], [9.819, 9.61, 18.301], [6.829, 7.65, 20.298], [6.424, 7.04, 18.111], [5.108, 1.191, 22.889], [8.601, 6.444, 22.883], [3.348, 8.838, 24.9], [6.868, 10.348, 21.225], [3.401, 5.336, 21.28], [1.683, 8.028, 19.274], [6.553, 3.974, 19.661], [1.601, 2.443, 24.474], [8.302, 9.371, 20.082], [5.1, 7.691, 24.472], [2.638, 7.862, 16.631], [5.208, 5.442, 19.144], [10.353, 5.029, 23.367], [3.351, 6.396, 24.842], [1.605, 6.439, 22.884], [10.349, 8.839, 24.897], [3.35, 10.276, 23.372], [0.254, 0.728, 19.352], [6.85, 6.399, 24.841], [6.851, 8.84, 24.898], [8.602, 1.197, 22.889], [8.74, 2.084, 21.003], [1.602, 3.91, 23.08], [0.189, 2.377, 20.384], [3.352, 3.59, 24.897], [3.352, 5.028, 23.367], [8.6, 7.694, 24.468], [5.102, 2.445, 24.471], [3.353, 1.148, 24.841], [3.373, 9.293, 19.729], [1.597, 1.19, 22.892], [3.382, 7.875, 21.195], [9.719, 4.412, 16.323], [6.851, 10.282, 23.374], [8.565, 6.12, 20.661], [10.491, 5.451, 21.096], [5.276, 6.302, 16.681], [8.601, 2.444, 24.475], [4.936, 10.385, 19.044], [5.315, 2.508, 19.066], [6.855, 1.15, 24.849], [3.569, 0.137, 21.212], [4.526, 7.731, 18.871], [1.788, 6.49, 20.701], [0.219, 4.094, 18.683], [8.537, 0.968, 19.394], [9.459, 7.796, 20.312], [2.982, 0.824, 13.182], [8.582, 3.874, 20.015], [0.367, 1.838, 17.557], [9.634, 6.089, 16.031], [7.25, 8.994, 15.588], [10.323, 6.38, 14.525], [9.884, 8.864, 15.935], [1.549, 10.412, 16.106], [2.693, 4.992, 16.246], [5.201, 1.852, 13.11], [0.985, 5.927, 11.888], [8.522, 9.667, 16.728], [5.305, 8.066, 14.056], [7.47, 8.897, 18.106], [2.954, 9.135, 14.298], [7.953, 6.52, 16.045], [4.516, 1.241, 17.108], [5.933, 5.624, 14.372]]}, "structure_after_r2SCAN": {"cell_angstrom": [10.5, 10.5, 30.0], "elements": "O O O O O O Si Si O Si Si O Si Si O O O Si O O O O O Si O Si O O O O O O Si O O Si Si Si O Si O O O O Si O O O Si O O Si Si Si O Si O O O Si O Si O O O Si O O O Si O O O Hf O Hf O O Hf O O O O O Hf Hf O O O O O O Hf O Hf O O O O Hf O O O O O O Hf Hf Hf Hf O O Hf O O O Hf Hf O O O Hf O O O Hf Hf Hf O Hf O O O Hf Hf O O Hf O O O O O Hf Sr O O O O O Tc O O O O O Sr Sr Tc O O Sr O Sr Sr", "tags": "010010110101110000001111100001100101110110010101000011100010001111111111211221122212122212112112111122211112121122222122212122222121121112112111111111111111111111111", "positions_angstrom": [[6.141, 8.973, 7.395], [4.317, 3.762, 14.385], [9.391, 1.949, 9.155], [10.166, 5.298, 6.349], [1.594, 0.071, 10.961], [6.963, 2.756, 8.508], [8.344, 3.224, 9.3], [0.482, 2.927, 13.476], [1.742, 6.793, 5.577], [4.644, 8.734, 10.496], [8.683, 5.002, 6.955], [7.889, 8.096, 11.871], [1.179, 1.494, 15.993], [6.068, 9.503, 14.374], [5.403, 3.307, 6.55], [3.148, 7.397, 7.754], [1.824, 9.548, 8.078], [3.17, 6.574, 6.349], [3.683, 3.306, 8.528], [4.172, 9.455, 9.145], [5.967, 9.547, 10.952], [9.68, 3.784, 13.082], [9.576, 6.513, 10.558], [3.392, 3.663, 10.122], [4.715, 7.128, 10.356], [0.199, 6.823, 6.1], [8.494, 9.266, 6.671], [4.538, 7.1, 5.621], [6.724, 8.22, 5.1], [2.165, 4.575, 10.418], [1.639, 3.994, 13.956], [7.877, 6.436, 6.734], [0.592, 8.653, 8.665], [4.789, 4.438, 10.747], [10.077, 9.801, 9.149], [9.023, 0.404, 9.624], [1.81, 8.997, 11.31], [7.391, 9.606, 11.738], [7.638, 0.006, 8.91], [8.187, 6.618, 11.232], [6.977, 10.221, 13.2], [3.407, 5.007, 6.601], [8.854, 4.558, 8.529], [2.56, 2.41, 15.881], [5.357, 8.448, 6.038], [7.018, 3.426, 13.365], [4.016, 9.436, 6.38], [3.456, 8.924, 11.574], [8.147, 7.855, 5.889], [7.968, 3.675, 6.27], [6.979, 1.038, 6.562], [7.304, 10.127, 7.383], [2.233, 1.326, 11.782], [5.448, 5.735, 9.984], [8.524, 0.143, 11.175], [4.506, 4.257, 7.517], [0.11, 7.644, 7.502], [5.345, 5.358, 8.43], [8.012, 5.629, 12.563], [3.329, 9.028, 7.829], [9.567, 7.525, 5.121], [6.842, 2.643, 6.898], [8.126, 3.477, 10.893], [0.262, 1.892, 14.707], [1.263, 8.36, 12.653], [8.179, 3.982, 12.455], [3.349, 2.209, 10.934], [5.14, 0.15, 14.996], [6.974, 6.065, 10.306], [2.873, 3.828, 15.042], [1.297, 8.069, 10.045], [0.925, 2.238, 12.104], [10.524, 3.658, 24.732], [1.271, 8.845, 17.337], [8.572, 0.828, 16.308], [10.523, 10.348, 23.207], [5.273, 9.23, 22.92], [0.11, 6.922, 17.151], [5.135, 6.689, 20.669], [5.272, 6.508, 22.72], [5.274, 3.978, 22.91], [7.021, 3.658, 24.73], [2.17, 10.461, 18.502], [8.773, 9.233, 22.914], [5.493, 1.157, 20.491], [7.023, 5.096, 23.2], [10.525, 6.464, 24.672], [10.521, 1.214, 24.684], [6.839, 5.313, 21.101], [1.772, 9.228, 22.915], [10.148, 10.378, 20.904], [2.322, 5.569, 18.837], [1.772, 7.756, 24.304], [6.913, 2.626, 20.97], [3.569, 6.314, 17.418], [8.774, 3.983, 22.918], [7.922, 5.754, 18.529], [9.948, 9.693, 18.03], [6.97, 7.704, 20.128], [6.557, 7.086, 17.961], [5.281, 1.257, 22.723], [8.773, 6.51, 22.718], [3.52, 8.904, 24.734], [7.035, 10.418, 21.063], [3.565, 5.387, 21.108], [1.823, 8.108, 19.137], [6.731, 4.039, 19.478], [1.773, 2.509, 24.309], [8.443, 9.425, 19.933], [5.272, 7.757, 24.307], [2.738, 7.876, 16.457], [5.366, 5.5, 18.964], [10.525, 5.094, 23.201], [3.524, 6.461, 24.676], [1.777, 6.505, 22.718], [10.521, 8.905, 24.731], [3.523, 10.342, 23.206], [0.406, 0.793, 19.204], [7.022, 6.464, 24.675], [7.023, 8.906, 24.733], [8.774, 1.263, 22.723], [8.898, 2.162, 20.85], [1.775, 3.976, 22.914], [0.363, 2.432, 20.21], [3.524, 3.655, 24.731], [3.524, 5.094, 23.201], [8.772, 7.76, 24.302], [5.274, 2.51, 24.305], [3.526, 1.213, 24.675], [3.547, 9.36, 19.587], [1.769, 1.256, 22.726], [3.553, 7.934, 21.031], [9.805, 4.462, 16.177], [7.023, 10.348, 23.208], [8.731, 6.166, 20.502], [10.66, 5.518, 20.931], [5.411, 6.356, 16.511], [8.773, 2.51, 24.309], [5.118, 10.44, 18.91], [5.456, 2.581, 18.916], [7.027, 1.216, 24.683], [3.727, 0.207, 21.049], [4.663, 7.782, 18.681], [1.953, 6.549, 20.56], [0.395, 4.161, 18.515], [8.71, 1.026, 19.233], [9.599, 7.837, 20.072], [2.981, 0.886, 13.117], [8.766, 3.953, 19.86], [0.491, 1.894, 17.407], [9.725, 6.131, 15.859], [7.229, 9.137, 15.55], [10.438, 6.416, 14.366], [9.924, 9.002, 15.612], [1.607, 10.429, 15.977], [2.768, 5.002, 16.139], [5.187, 1.965, 12.93], [0.936, 5.978, 11.766], [8.639, 9.682, 16.525], [5.342, 8.162, 13.958], [7.661, 8.928, 17.964], [2.982, 9.188, 14.186], [8.061, 6.613, 15.847], [4.542, 1.315, 17.034], [5.949, 5.688, 14.202]]}, "run_times": ["melt and quench of 2 cells with the learned potential PET-MAD, 64 runs (165 atoms): 2,570 to 5,866 s each on 4 vCPUs (AMD EPYC, Intel Xeon).", "r²SCAN relaxation, 127 runs (165 atoms): 171 to 1,228 s each on 16 vCPUs (AMD EPYC, Intel Xeon).", "HSE06 single point, 4 runs (165 atoms): 699 to 2,235 s each on 16 vCPUs (AMD EPYC, Intel Xeon)."]}